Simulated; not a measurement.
{"series": "A free film of rutile (P4₂/mnm) TiO2 with (100) faces, 6 layers of cations thick, in a 2×2 cell, at its crystal's own lattice, with n × (H2O taken up) on each face of the cell", "what_changes": "the number n", "about": "These values are gathered from the members' own records, and the series may have further members that aren't given here. A pair of members is compared in the methods that have both. The methods disagree on it if two put it in opposite orders, each by more than any stated margin, and it's otherwise too close to tell if one is within that margin. Signs are counted likewise. A percentage is null where the mean size is within the margin. Agreement between methods doesn't show that they're right.", "quantities": [{"quantity": "the mean surface energy of its two faces, against free H2O at 0 K, in J/m²", "methods_and_checks": ["Single points, in VASP unless another code is named, on r²SCAN+rVV10 structures that the learned potential PET-MAD searched, at 0 K with static nuclei. One-shot HSE06 is HSE06's energy and levels on r²SCAN+rVV10's orbitals, without self-consistency. r²SCAN+rVV10's adsorption energies of water, with no vibrations, against 10 heats measured on oxides' powders: 39% off on average (our mark is 25%), and 10 are too large in size; the changes between them are 59% off (mark 50%), and 26 of 33 go the right way. This missed our marks. r²SCAN+rVV10's adsorption energies of water and ammonia, with no vibrations, against 6 from thermal desorption off single faces of TiO2 and MgO: 24% off on average (our mark is 25%), and 5 are too large in size; the changes between them are 40% off (mark 50%), and 6 of 6 go the right way. This met our marks. r²SCAN+rVV10's surface energies with water, against 7 measured on powders: 62% off on average (our mark is 25%), and 0 are too large in size; the changes between them are 92% off (mark 50%), and 13 of 17 go the right way. This missed our marks. A search with twice the effort, from another seed, found a lower form, by over 0.02 J/m², in 3 of 34 films with an ending or moved ions that keep their phase. The largest gain was 0.09 J/m², or 8% of their mean surface energy. The records give the forms so found, but a film with no such start may have missed as much."], "members": [{"member": "n = 1", "r²SCAN+rVV10": 0.774, "r²SCAN": 0.578, "PBEsol": 0.476, "LDA": 0.609, "one-shot HSE06": 0.476}, {"member": "n = 3", "r²SCAN+rVV10": 0.047, "r²SCAN": -0.048, "PBEsol": -0.135, "LDA": -0.251, "one-shot HSE06": -0.012}, {"member": "n = 5", "note": "Some of its molecules are on no cation, and its levels depend on how those are turned, so they aren't compared.", "r²SCAN+rVV10": -0.469, "r²SCAN": -0.483, "PBEsol": -0.58, "LDA": -0.904, "one-shot HSE06": -0.343}, {"member": "n = 8", "note": "Some of its molecules are on no cation, and its levels depend on how those are turned, so they aren't compared.", "r²SCAN+rVV10": -1.105, "r²SCAN": -1.027, "PBEsol": -1.159, "LDA": -1.725, "one-shot HSE06": -0.789}], "agreement": {"margin": 0.02, "all methods": {"on_each_member's_sign": {"agree": 3, "disagree": 1}, "on_each_pair's_order": {"agree": 6, "disagree": 0}}, "r²SCAN against r²SCAN+rVV10": {"on_each_member's_sign": {"agree": 3, "disagree": 1}, "on_each_pair's_order": {"agree": 6, "disagree": 0}, "mean_difference": -0.0568, "mean_absolute_difference_as_percent_of_the_mean_size": 16.0, "mean_absolute_difference_in_changes_between_members_as_percent_of_their_mean_size": 14.7}, "PBEsol against r²SCAN+rVV10": {"on_each_member's_sign": {"agree": 3, "disagree": 1}, "on_each_pair's_order": {"agree": 6, "disagree": 0}, "mean_difference": -0.161, "mean_absolute_difference_as_percent_of_the_mean_size": 26.9, "mean_absolute_difference_in_changes_between_members_as_percent_of_their_mean_size": 13.1}, "LDA against r²SCAN+rVV10": {"on_each_member's_sign": {"agree": 3, "disagree": 1}, "on_each_pair's_order": {"agree": 6, "disagree": 0}, "mean_difference": -0.38, "mean_absolute_difference_as_percent_of_the_mean_size": 63.4, "mean_absolute_difference_in_changes_between_members_as_percent_of_their_mean_size": 24.4}, "one-shot HSE06 against r²SCAN+rVV10": {"on_each_member's_sign": {"agree": 3, "disagree": 0, "too_close_to_tell": 1}, "on_each_pair's_order": {"agree": 6, "disagree": 0}, "mean_difference": 0.0212, "mean_absolute_difference_as_percent_of_the_mean_size": 33.4, "mean_absolute_difference_in_changes_between_members_as_percent_of_their_mean_size": 32.9}}}, {"quantity": "the film's energy over the compound's usual crystal, against free H2O at 0 K, in meV per cation", "methods_and_checks": ["Single points, in VASP unless another code is named, on r²SCAN+rVV10 structures that the learned potential PET-MAD searched, at 0 K with static nuclei. One-shot HSE06 is HSE06's energy and levels on r²SCAN+rVV10's orbitals, without self-consistency. r²SCAN+rVV10's adsorption energies of water, with no vibrations, against 10 heats measured on oxides' powders: 39% off on average (our mark is 25%), and 10 are too large in size; the changes between them are 59% off (mark 50%), and 26 of 33 go the right way. This missed our marks. r²SCAN+rVV10's adsorption energies of water and ammonia, with no vibrations, against 6 from thermal desorption off single faces of TiO2 and MgO: 24% off on average (our mark is 25%), and 5 are too large in size; the changes between them are 40% off (mark 50%), and 6 of 6 go the right way. This met our marks. r²SCAN+rVV10's surface energies with water, against 7 measured on powders: 62% off on average (our mark is 25%), and 0 are too large in size; the changes between them are 92% off (mark 50%), and 13 of 17 go the right way. This missed our marks. A search with twice the effort, from another seed, found a lower form, by over 0.02 J/m², in 3 of 34 films with an ending or moved ions that keep their phase. The largest gain was 0.09 J/m², or 8% of their mean surface energy. The records give the forms so found, but a film with no such start may have missed as much."], "members": [{"member": "n = 1", "r²SCAN+rVV10": 217.7, "r²SCAN": 162.7, "PBEsol": 133.9, "LDA": 171.5, "one-shot HSE06": 134.0}, {"member": "n = 3", "r²SCAN+rVV10": 13.3, "r²SCAN": -13.5, "PBEsol": -37.9, "LDA": -70.7, "one-shot HSE06": -3.4}, {"member": "n = 5", "note": "Some of its molecules are on no cation, and its levels depend on how those are turned, so they aren't compared.", "r²SCAN+rVV10": -132.1, "r²SCAN": -135.9, "PBEsol": -163.3, "LDA": -254.3, "one-shot HSE06": -96.5}, {"member": "n = 8", "note": "Some of its molecules are on no cation, and its levels depend on how those are turned, so they aren't compared.", "r²SCAN+rVV10": -311.0, "r²SCAN": -289.0, "PBEsol": -326.2, "LDA": -485.4, "one-shot HSE06": -222.1}], "agreement": {"margin": 3.0, "all methods": {"on_each_member's_sign": {"agree": 3, "disagree": 1}, "on_each_pair's_order": {"agree": 6, "disagree": 0}}, "r²SCAN against r²SCAN+rVV10": {"on_each_member's_sign": {"agree": 3, "disagree": 1}, "on_each_pair's_order": {"agree": 6, "disagree": 0}, "mean_difference": -15.9, "mean_absolute_difference_as_percent_of_the_mean_size": 16.0, "mean_absolute_difference_in_changes_between_members_as_percent_of_their_mean_size": 14.7}, "PBEsol against r²SCAN+rVV10": {"on_each_member's_sign": {"agree": 3, "disagree": 1}, "on_each_pair's_order": {"agree": 6, "disagree": 0}, "mean_difference": -45.3, "mean_absolute_difference_as_percent_of_the_mean_size": 26.9, "mean_absolute_difference_in_changes_between_members_as_percent_of_their_mean_size": 13.0}, "LDA against r²SCAN+rVV10": {"on_each_member's_sign": {"agree": 3, "disagree": 1}, "on_each_pair's_order": {"agree": 6, "disagree": 0}, "mean_difference": -107.0, "mean_absolute_difference_as_percent_of_the_mean_size": 63.3, "mean_absolute_difference_in_changes_between_members_as_percent_of_their_mean_size": 24.4}, "one-shot HSE06 against r²SCAN+rVV10": {"on_each_member's_sign": {"agree": 3, "disagree": 1}, "on_each_pair's_order": {"agree": 6, "disagree": 0}, "mean_difference": 6.03, "mean_absolute_difference_as_percent_of_the_mean_size": 33.4, "mean_absolute_difference_in_changes_between_members_as_percent_of_their_mean_size": 32.9}}}, {"quantity": "the film's gap, in eV", "methods_and_checks": ["Single points, in VASP unless another code is named, on r²SCAN+rVV10 structures that the learned potential PET-MAD searched, at 0 K with static nuclei. One-shot HSE06 is HSE06's energy and levels on r²SCAN+rVV10's orbitals, without self-consistency. The crystals' ionisation energies in HSE06, one-shot or self-consistent, against 9 from photoemission on oxides and GaN: 7% off on average (our mark is 10%), and 3 are too large in size; the changes between them are 71% off (mark 50%), and 24 of 27 go the right way. This missed our marks. A search with twice the effort, from another seed, found a lower form, by over 0.02 J/m², in 3 of 34 films with an ending or moved ions that keep their phase. The largest gain was 0.09 J/m², or 8% of their mean surface energy. The records give the forms so found, but a film with no such start may have missed as much. With hydrogen on the faces, the levels depend on which of several nearly tied arrangements is lowest. In 33 of our first 94 watered films with several forms, those within 0.1 eV of each other differed by over 0.5 eV in the vacuum's step, and by up to 1.9 eV, or 30% of an ionisation energy. One-shot gaps are wider than self-consistent ones by 10% in TiO2, 32% in CeO2, and within 5% of them in our other compounds that had both."], "members": [{"member": "n = 1", "r²SCAN+rVV10": 2.55, "one-shot HSE06": 4.15}, {"member": "n = 3", "r²SCAN+rVV10": 2.52, "one-shot HSE06": 4.13}, {"member": "n = 5", "note": "Some of its molecules are on no cation, and its levels depend on how those are turned, so they aren't compared."}, {"member": "n = 8", "note": "Some of its molecules are on no cation, and its levels depend on how those are turned, so they aren't compared."}], "agreement": {"margin": 0.05, "one-shot HSE06 against r²SCAN+rVV10": {"on_each_member's_sign": {"agree": 2, "disagree": 0}, "on_each_pair's_order": {"agree": 0, "disagree": 0, "too_close_to_tell": 1}, "mean_difference": 1.61, "mean_absolute_difference_as_percent_of_the_mean_size": 63.3, "mean_absolute_difference_in_changes_between_members_as_percent_of_their_mean_size": null}}}, {"quantity": "the crystal's ionisation energy through the film's faces, as their mean, in eV", "methods_and_checks": ["Single points, in VASP unless another code is named, on r²SCAN+rVV10 structures that the learned potential PET-MAD searched, at 0 K with static nuclei. One-shot HSE06 is HSE06's energy and levels on r²SCAN+rVV10's orbitals, without self-consistency. The crystals' ionisation energies in HSE06, one-shot or self-consistent, against 9 from photoemission on oxides and GaN: 7% off on average (our mark is 10%), and 3 are too large in size; the changes between them are 71% off (mark 50%), and 24 of 27 go the right way. This missed our marks. A search with twice the effort, from another seed, found a lower form, by over 0.02 J/m², in 3 of 34 films with an ending or moved ions that keep their phase. The largest gain was 0.09 J/m², or 8% of their mean surface energy. The records give the forms so found, but a film with no such start may have missed as much. With hydrogen on the faces, the levels depend on which of several nearly tied arrangements is lowest. In 33 of our first 94 watered films with several forms, those within 0.1 eV of each other differed by over 0.5 eV in the vacuum's step, and by up to 1.9 eV, or 30% of an ionisation energy. One-shot gaps are wider than self-consistent ones by 10% in TiO2, 32% in CeO2, and within 5% of them in our other compounds that had both."], "members": [{"member": "n = 1", "r²SCAN+rVV10": 7.39, "one-shot HSE06": 8.08}, {"member": "n = 3", "r²SCAN+rVV10": 6.52, "one-shot HSE06": 7.2}, {"member": "n = 5", "note": "Some of its molecules are on no cation, and its levels depend on how those are turned, so they aren't compared."}, {"member": "n = 8", "note": "Some of its molecules are on no cation, and its levels depend on how those are turned, so they aren't compared."}], "agreement": {"margin": 0.05, "one-shot HSE06 against r²SCAN+rVV10": {"on_each_member's_sign": {"agree": 2, "disagree": 0}, "on_each_pair's_order": {"agree": 1, "disagree": 0}, "mean_difference": 0.685, "mean_absolute_difference_as_percent_of_the_mean_size": 9.8, "mean_absolute_difference_in_changes_between_members_as_percent_of_their_mean_size": 1.1}}}, {"quantity": "the energy of the change from the bare film, against free H2O at 0 K, in eV for each (H2O taken up)", "methods_and_checks": ["Single points, in VASP unless another code is named, on r²SCAN+rVV10 structures that the learned potential PET-MAD searched, at 0 K with static nuclei. One-shot HSE06 is HSE06's energy and levels on r²SCAN+rVV10's orbitals, without self-consistency. r²SCAN+rVV10's adsorption energies of water, with no vibrations, against 10 heats measured on oxides' powders: 39% off on average (our mark is 25%), and 10 are too large in size; the changes between them are 59% off (mark 50%), and 26 of 33 go the right way. This missed our marks. r²SCAN+rVV10's adsorption energies of water and ammonia, with no vibrations, against 6 from thermal desorption off single faces of TiO2 and MgO: 24% off on average (our mark is 25%), and 5 are too large in size; the changes between them are 40% off (mark 50%), and 6 of 6 go the right way. This met our marks. r²SCAN+rVV10's surface energies with water, against 7 measured on powders: 62% off on average (our mark is 25%), and 0 are too large in size; the changes between them are 92% off (mark 50%), and 13 of 17 go the right way. This missed our marks. A search with twice the effort, from another seed, found a lower form, by over 0.02 J/m², in 3 of 34 films with an ending or moved ions that keep their phase. The largest gain was 0.09 J/m², or 8% of their mean surface energy. The records give the forms so found, but a film with no such start may have missed as much."], "members": [{"member": "n = 1", "r²SCAN+rVV10": -1.317, "r²SCAN": -1.155, "PBEsol": -1.139, "LDA": -1.565, "one-shot HSE06": -0.93}, {"member": "n = 3", "r²SCAN+rVV10": -1.257, "r²SCAN": -1.09, "PBEsol": -1.067, "LDA": -1.49, "one-shot HSE06": -0.86}, {"member": "n = 5", "note": "Some of its molecules are on no cation, and its levels depend on how those are turned, so they aren't compared.", "r²SCAN+rVV10": -1.103, "r²SCAN": -0.948, "PBEsol": -0.941, "LDA": -1.335, "one-shot HSE06": -0.739}, {"member": "n = 8", "note": "Some of its molecules are on no cation, and its levels depend on how those are turned, so they aren't compared.", "r²SCAN+rVV10": -0.958, "r²SCAN": -0.822, "PBEsol": -0.833, "LDA": -1.181, "one-shot HSE06": -0.65}], "agreement": {"margin": 0.03, "all methods": {"on_each_member's_sign": {"agree": 4, "disagree": 0}, "on_each_pair's_order": {"agree": 6, "disagree": 0}}, "r²SCAN against r²SCAN+rVV10": {"on_each_member's_sign": {"agree": 4, "disagree": 0}, "on_each_pair's_order": {"agree": 6, "disagree": 0}, "mean_difference": 0.155, "mean_absolute_difference_as_percent_of_the_mean_size": 13.4, "mean_absolute_difference_in_changes_between_members_as_percent_of_their_mean_size": 8.1}, "PBEsol against r²SCAN+rVV10": {"on_each_member's_sign": {"agree": 4, "disagree": 0}, "on_each_pair's_order": {"agree": 6, "disagree": 0}, "mean_difference": 0.164, "mean_absolute_difference_as_percent_of_the_mean_size": 14.1, "mean_absolute_difference_in_changes_between_members_as_percent_of_their_mean_size": 17.1}, "LDA against r²SCAN+rVV10": {"on_each_member's_sign": {"agree": 4, "disagree": 0}, "on_each_pair's_order": {"agree": 6, "disagree": 0}, "mean_difference": -0.234, "mean_absolute_difference_as_percent_of_the_mean_size": 20.2, "mean_absolute_difference_in_changes_between_members_as_percent_of_their_mean_size": 6.2}, "one-shot HSE06 against r²SCAN+rVV10": {"on_each_member's_sign": {"agree": 4, "disagree": 0}, "on_each_pair's_order": {"agree": 6, "disagree": 0}, "mean_difference": 0.364, "mean_absolute_difference_as_percent_of_the_mean_size": 31.4, "mean_absolute_difference_in_changes_between_members_as_percent_of_their_mean_size": 23.6}}}, {"quantity": "the mean surface stress, in N/m", "methods_and_checks": ["Single points, in VASP unless another code is named, on r²SCAN+rVV10 structures that the learned potential PET-MAD searched, at 0 K with static nuclei. One-shot HSE06 is HSE06's energy and levels on r²SCAN+rVV10's orbitals, without self-consistency. It hasn't been checked against measurements. A search with twice the effort, from another seed, found a lower form, by over 0.02 J/m², in 3 of 34 films with an ending or moved ions that keep their phase. The largest gain was 0.09 J/m², or 8% of their mean surface energy. The records give the forms so found, but a film with no such start may have missed as much."], "members": [{"member": "n = 1", "r²SCAN+rVV10": 0.18}, {"member": "n = 3", "r²SCAN+rVV10": 0.32}, {"member": "n = 5", "note": "Some of its molecules are on no cation, and its levels depend on how those are turned, so they aren't compared.", "r²SCAN+rVV10": 0.22}, {"member": "n = 8", "note": "Some of its molecules are on no cation, and its levels depend on how those are turned, so they aren't compared.", "r²SCAN+rVV10": 0.29}]}]}